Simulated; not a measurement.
{"formula": "TlAgIn2Cl8", "space_group": "R-3", "property": "electric field gradients and quadrupole couplings", "method": {"name": "r²SCAN+rVV10", "program": "dft", "known_error": "In our tests on 74 crystals, 83 quadrupole couplings of various elements lay typically 10% from the measured ones, and within 25% four times in five, though small ones can be far off."}, "notes": ["The gradients are for atoms at rest. Vzz is the tensor's principal value of largest size. A coupling is the size of eQVzz/h, for the isotope's tabulated quadrupole moment Q (Stone, IAEA, INDC(NDS)-0833, 2021). A site's number counts its element's sites in the structure's order.", "Spin–orbit coupling is left out, which can move the gradients at and beside Tl and In. In our tests it moved some heavy elements' by next to nothing, and Bi's in Bi₂Se₃ by over half.", "We haven't compared a gradient at Tl with measurement, so the known error doesn't cover it.", "The remaining notes are on the crystal's structure and ground state.", "r²SCAN+rVV10 puts Cu's and Ag's filled d levels too high, so such a compound's gap is typically 1 to 2 eV too narrow, and can close."], "structure": {"cell": {"a": 6.502, "c": 26.784}, "sites": [["Tl", "3a", 0, 0, 0], ["Ag", "3b", 0, 0, 0.5], ["In", "6c", 0, 0, 0.2488], ["Cl", "6c", 0, 0, 0.3374], ["Cl", "18f", 0.0043, 0.3072, 0.109]], "relaxed_in": "r²SCAN+rVV10", "starting_structure": "a calculated one from the Alexandria database"}, "values": {"sites": {"Tl": {"Vzz_1e21_V_per_m2": -3.11, "asymmetry": 0.0}, "Ag": {"Vzz_1e21_V_per_m2": -0.59, "asymmetry": 0.0}, "In": {"Vzz_1e21_V_per_m2": 0.69, "asymmetry": 0.0, "isotope": "115In", "quadrupole_coupling_size_MHz": 12.8, "highest_NQR_line_MHz": 2.14}, "Cl1": {"Vzz_1e21_V_per_m2": 14.9, "asymmetry": 0.0, "Vzz_axis": "along c (towards a neighbouring In)", "isotope": "35Cl", "quadrupole_coupling_size_MHz": 29.4, "highest_NQR_line_MHz": 14.7}, "Cl2": {"Vzz_1e21_V_per_m2": 15.7, "asymmetry": 0.45, "Vzz_axis": "towards a neighbouring In", "isotope": "35Cl", "quadrupole_coupling_size_MHz": 31.1, "highest_NQR_line_MHz": 16.0}}}, "ground_state": {"method": "r²SCAN+rVV10", "program": "dft", "energy_above_hull_meV_per_atom": 64, "magnetic_order": "none"}, "notes_on_the_results": {"notes": ["By Löwdin's projections, Cl1's p orbital along the axis of Vzz holds 1.65 electrons, and the two across it 1.89 each on average; Cl2's p orbital along the axis of Vzz holds 1.64 electrons, and the two across it 1.90 each on average. These counts move charge from anions to cations, so they compare only between sites with like neighbours, and to about 0.03 electron. In our tests such counts followed large changes of a gradient, but not always those of about 10%."]}, "run_times": {"this_property": ["r²SCAN+rVV10 single point with electric field gradients (12 atoms, 196 k-points): 11 s on 16 vCPUs (AMD EPYC).", "r²SCAN+rVV10 single point (12 atoms, 196 k-points): 13 s on 16 vCPUs (Intel Xeon).", "Together these used 6.4 vCPU-minutes."]}}